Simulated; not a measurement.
{"formula": "Sr2BiFeO6", "space_group": "P2_1/c", "property": "Bader charges", "method": {"name": "r²SCAN+U (U = 2.5 eV on Fe), with Bader's analysis of the density", "program": "our DFT code", "known_error": "In our tests on over 100 crystals, our DFT code's and VASP's mean charges of an element differed by 0.01 e in the median, and by about 0.3 e at most, in perchlorates, where our DFT code's match a calculation with all the electrons."}, "notes": ["A Bader charge is not an oxidation state: in a salt it's usually smaller, and in an alloy it also counts how the atoms share the space.", "Our own script averages the atoms' charges, and gives any maximum of the density on a bond between two like atoms of a non-metal or metalloid to those atoms.", "The values leave out spin–orbit coupling.", "The remaining notes are on the crystal's structure and ground state.", "In our tests on oxides, the gap in r²SCAN with a U missed measured ones by 0.5 eV on average, and was about as often too wide as too narrow.", "r²SCAN+U can choose the wrong magnetic order, or give one to a crystal that really has none."], "structure": {"cell": {"a": 5.726, "b": 5.735, "c": 9.886, "beta": 125.24}, "sites": [["Sr", "4e", 0.2567, 0.0287, 0.7507], ["Bi", "2a", 0, 0, 0], ["Fe", "2d", 0.5, 0, 0.5], ["O", "4e", 0.1898, 0.013, 0.2559], ["O", "4e", 0.2571, 0.7122, 0.0349], ["O", "4e", 0.3237, 0.2223, 0.0354]], "relaxed_in": "r²SCAN+U (U = 2.5 eV on Fe)", "starting_structure": "a calculated one from the Alexandria database"}, "values": {"mean_charges_e": {"Sr": 1.63, "Bi": 2.54, "Fe": 1.95, "O": -1.29}, "mean_basin_volumes_Å3": {"Sr": 16.0, "Bi": 12.2, "Fe": 7.5, "O": 13.5}}, "ground_state": {"method": "r²SCAN+U", "program": "our DFT code", "energy_above_hull_meV_per_atom": 0, "magnetic_order": "antiferromagnetic"}, "run_times": {"this_property": ["Our DFT code, r²SCAN+U single point with Bader charges (20 atoms, 150 k-points, spin-polarised): 42 s on 16 vCPUs (AMD EPYC)."]}}